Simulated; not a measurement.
{"film": "amorphous In–Ti oxide (In:Ti = 5:1)", "atoms_in_a_cell": {"In": 50, "Ti": 10, "O": 95}, "method": "Plane-wave PAW calculations in our DFT code, on periodic amorphous cells of 52 to 72 metal atoms, which a learned potential quenched and r²SCAN relaxed. The other methods are single points there, and the nuclei are at rest. DD-PBE0 has 1/ε∞ of exact exchange, and HISS is a double range-separated hybrid. DD-RSH-CAM has Thomas and Fermi's range here, counting any filled outer d shells, which isn't fitted to ε(q) as the published method's is. In the gaps that share is 0.24 and that range 1.26 Å⁻¹, while for ε∞ DD-PBE0's share is 1.11 over r²SCAN's ε∞ of the cell. The structures are from the one k-point (¼, ¼, ¼), and the levels and masses from a 2×2×2 mesh that includes Γ. Permittivities are by perturbation theory, with the field on a shifted 2×2×2 mesh in r²SCAN, and at that one k-point in DD-PBE0, which lowered a hybrid's ε∞ by 1% in a cell of InGaZnO₄. The middle of the smooth cutoff is at 540 eV, or 510 in the hybrids and 570 in TASK, and the ageing's trials were at 330.", "film's_making": "The film is modelled by 6 cubic and periodic cells of 155 atoms, with no surface and no hydrogen of their own. They're fully oxidised (In at +3, Ti at +4), so no cation dopes them, and they have no carriers. A learned potential cooled each from a melt, at 30 K/ps from 1,900 to 700 K, at no pressure. Its cations began mixed at random, and cells so small can't show whether they would separate. 1 more of this film's cells was dropped for beginning to crystallise. r²SCAN relaxed the cells to zero pressure, though a cube keeps a shear stress, mostly of 1 to 2 GPa, and aged them: it put a vacancy (neutral, and +2) or a proton at each O, or a hydride beside each metal atom, relaxed, undid that and relaxed again, and kept forms that were over 0.04 eV lower with no O–O or metal–metal bond. A wider search can still find lower ones. A sputtered or ALD film isn't made so, and its structure may differ.", "definitions": "The gap is from the highest filled level to the lowest empty one. The former is a localised tail state, so it isn't a Tauc gap. An edge's zero is the electrostatic potential within 0.5 Å of the O nuclei, less the free atom's, as a mean. It depends on the PAW datasets, so only changes between films in one method mean anything. Those aren't band offsets, since the zero moves with O's neighbours, as a core level does. The mass is the mean of three at the conduction band's minimum, with no carriers. The ions' part is harmonic and at fixed strain, and one soft mode can raise it greatly, so a film's is its cells' median. A metal atom is bonded to each O within 2.65 Å for In and 2.55 Å for Ti. The number of atoms that a state is spread over is the inverse of the sum of their shares' squares. Bragg strength is the mean of the three largest |⟨exp(ik·r)⟩|², and crystal-like atoms are counted by Steinhardt's q₆, each for the more ordered of the cations and the anions. A cell that passed 0.35 or 25% was dropped.", "known_errors": "The following tests are of the same methods in amorphous In–Ga–Zn oxides, and not in this film. In one cell of InGaZnO₄, Γ alone gave gaps within 0.05 eV (1.1%) of this mesh's in r²SCAN, TASK, HSE06, PBE0, DD-RSH-CAM and G₀W₀, and finer meshes raised r²SCAN's ε∞ by 0.4%. G₀W₀'s gap there, at Γ, was 21% wider from HSE06 than from r²SCAN. Before any ageing, eight cells of InGaZnO₄ that were three times as large had mean gaps at Γ 11 ± 4% narrower in r²SCAN and 7 ± 2% in HSE06 than eight of 168 atoms (with standard errors). So the gap isn't converged in size, probably since a larger cell holds a deeper tail state. In r²SCAN those cells were 1.3 ± 0.8% denser, and their mean bonds 0.1 to 0.2% longer. For ten cells drawn at random across the films, r²SCAN in VASP (at 600 eV, with its own PAW datasets) gave gaps at Γ 1.2 to 2.7% narrower than our DFT code's, and pressures of 0.8 to 1.1 GPa, which our DFT code's stiffnesses turn into 0.8 to 1.2% more volume. With harder datasets, at 750 eV and Γ alone, one of them had −0.6 GPa.", "lab_check": "Measured amorphous oxides with Sn, Si or Mg were compared with the nearest of our films, or with a mean of two. Films with W, Al, Hf or any other added cation weren't checked, nor were any masses, edges or permittivities. Four densities, of In–Si and In–Sn oxides, were 7.2% off in r²SCAN (root mean square), and their changes by 60% of the measured ones, which misses our bars of 5 and 50%. In–Si's three were 5 to 9% too high and In–Sn's 4% too low, but they were measured in different ways. With no bar set, ours were 16 and 21% denser than an ALD Sn–Zn oxide and SnO₂ from solution. The peaks of nine In–O, Sn–O and Zn–O bond lengths were 0.8% off (root mean square), within our bar of 2%. Against six measured gaps of oxides with Sn or Mg, HSE06's were 17 to 45% too narrow (31% on average), which misses our bar of 15%, r²SCAN's 63% and TASK's 36%, while DD-RSH-CAM's were on average 18% too wide. HISS's and DD-PBE0's were 12 and 15% off, either way (root mean squares). No method gave the changes from film to film better than guessing none, though the papers' ways of reading a gap differ by about as much as their films do. A measured gap is an extrapolated onset, which leaves out the tail states that set these.", "network_in_r²SCAN": {"percent_of_atoms_by_their_number_of_bonds": {"In": {"4": 2, "5": 34, "6": 61, "7": 3}, "Ti": {"4": 7, "5": 57, "6": 35, "7": 2}, "O": {"2": 1, "3": 45, "4": 54, "5": 0}}, "bonds'_quartiles_Å": {"In–O": [2.112, 2.167, 2.239], "Ti–O": [1.849, 1.923, 2.031]}, "percent_of_linked_polyhedra_that_share": {"a corner": 68, "an edge": 31, "a face": 1}, "radius_of_a_cell's_widest_void_to_the_nuclei_Å": 2.4, "Bragg_strength": 0.24, "percent_of_crystal-like_atoms": 8, "mean_Bader_charges_e": {"In": 1.95, "Ti": 2.29, "O": -1.27}}, "edge_states_in_HSE06": {"highest_filled": {"atoms_that_it_is_spread_over": 13, "percent_on": {"In": 5, "Ti": 1, "O": 94}}, "lowest_empty": {"atoms_that_it_is_spread_over": 129, "percent_on": {"In": 43, "Ti": 2, "O": 55}}}, "warnings_on_these_values": ["permittivities: soft_polar_mode (in 5 of 6 cells)", "DD-PBE0's ε∞: coarse_field_mesh (in 6 of 6 cells)"], "values": {"gap, in eV": {"mean": {"r²SCAN": 1.72, "TASK": 2.64, "HSE06": 2.66, "HISS": 3.57, "DD-PBE0": 3.28, "DD-RSH-CAM": 3.97}, "standard_deviation_over_cells": {"r²SCAN": 0.05, "TASK": 0.06, "HSE06": 0.05, "HISS": 0.07, "DD-PBE0": 0.05, "DD-RSH-CAM": 0.07}}, "valence edge against a reference at the O atoms, in eV": {"mean": {"r²SCAN": -10.51, "TASK": -11.07, "HSE06": -11.21, "HISS": -12.24, "DD-PBE0": -11.55, "DD-RSH-CAM": -12.29}, "standard_deviation_over_cells": {"r²SCAN": 0.04, "TASK": 0.04, "HSE06": 0.03, "HISS": 0.04, "DD-PBE0": 0.03, "DD-RSH-CAM": 0.04}}, "conduction edge against a reference at the O atoms, in eV": {"mean": {"r²SCAN": -8.79, "TASK": -8.42, "HSE06": -8.55, "HISS": -8.68, "DD-PBE0": -8.27, "DD-RSH-CAM": -8.32}, "standard_deviation_over_cells": {"r²SCAN": 0.04, "TASK": 0.05, "HSE06": 0.05, "HISS": 0.05, "DD-PBE0": 0.05, "DD-RSH-CAM": 0.05}}, "electron's effective mass, in m₀": {"mean": {"r²SCAN": 0.292, "TASK": 0.35, "HSE06": 0.302}, "standard_deviation_over_cells": {"r²SCAN": 0.008, "TASK": 0.009, "HSE06": 0.007}}, "optical permittivity ε∞": {"mean": {"r²SCAN": 4.57, "DD-PBE0": 4.17}, "standard_deviation_over_cells": {"r²SCAN": 0.05, "DD-PBE0": 0.05}}, "ions' part of the static permittivity": {"median": {"r²SCAN": 13.9}, "standard_deviation_over_cells": {"r²SCAN": 0.9}}, "density, in g/cm³": {"mean": {"r²SCAN": 6.37}, "standard_deviation_over_cells": {"r²SCAN": 0.1}}, "mean In–O bond, in Å": {"mean": {"r²SCAN": 2.187}, "standard_deviation_over_cells": {"r²SCAN": 0.003}}, "mean Ti–O bond, in Å": {"mean": {"r²SCAN": 1.956}, "standard_deviation_over_cells": {"r²SCAN": 0.012}}, "mean number of bonds of In": {"mean": {"r²SCAN": 5.64}, "standard_deviation_over_cells": {"r²SCAN": 0.05}}, "mean number of bonds of Ti": {"mean": {"r²SCAN": 5.32}, "standard_deviation_over_cells": {"r²SCAN": 0.17}}, "mean number of bonds of O": {"mean": {"r²SCAN": 3.53}, "standard_deviation_over_cells": {"r²SCAN": 0.03}}}, "ageing_in_r²SCAN": {"trials": 3775, "distinct_lower_forms_found,_summed_over_their_rounds": 31, "lower_forms_taken": 8, "each_cell's_fall_in_energy_eV": [0.26, 0.0, 1.0, 0.0, 0.63, 0.44], "like_trials_afterwards_at_random_sites": 144, "falls_of_over_0.04_eV_in_those": []}, "note_on_the_runs": "A run of the ageing, or of its test, holds up to about 50 relaxations, of which only the longest gives the steps and atoms below. A figure in a warning there is one run's.", "run_times": ["anneals by molecular dynamics, and relaxations with a learned potential, and not DFT, 3 runs (155 atoms): 73 to 585 s each on one shared H100.", "r²SCAN relaxation of the atoms and the volume, in our DFT code, 13 runs (155 atoms): 32 to 107 s each on 16 vCPUs (AMD EPYC, Intel Xeon).", "rough r²SCAN relaxations that age the cell, in our DFT code, 1260 runs (154 to 156 atoms): 118 to 3,150 s each on 8 vCPUs (AMD EPYC, Intel Xeon).", "r²SCAN relaxations of the ageing's lower forms, in our DFT code, 7 runs (155 atoms): 40 to 1,054 s each on 16 vCPUs (AMD EPYC, Intel Xeon).", "permittivities by perturbation theory, in r²SCAN and then DD-PBE0, in our DFT code, 6 runs (155 atoms): 69 to 82 s each on one H100.", "single points in r²SCAN, TASK, HSE06, HISS, DD-PBE0, DD-RSH-CAM, with the search for lower states, in our DFT code (155 atoms): 4,935 s on 32 vCPUs (Intel Xeon).", "effective masses by perturbation theory, in r²SCAN, TASK and HSE06, in our DFT code, 3 runs (155 atoms): 312 to 381 s each on 32 vCPUs (AMD EPYC, Intel Xeon).", "r²SCAN relaxations that test the cell's ageing, in our DFT code, 6 runs (154 to 156 atoms): 1,234 to 7,077 s each on 16 vCPUs (AMD EPYC, Intel Xeon).", "single points in r²SCAN, TASK, HSE06, HISS, DD-PBE0, DD-RSH-CAM, with the search for lower states, in our DFT code, 5 runs (155 atoms): 172 to 181 s each on one H100.", "effective masses by perturbation theory, in r²SCAN, TASK and HSE06, in our DFT code, 3 runs (155 atoms): 23 to 27 s each on one H100."]}